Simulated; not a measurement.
{"formula": "AgPbFeF6", "space_group": "P4_2nm", "property": "refractive index and optical absorption", "method": {"name": "r²SCAN+U by independent particles, moved to HSE06's gap, without excitons, local fields, phonons or spin–orbit coupling", "program": "dft", "known_error": "We have no test on magnets, and in our tests on 54 other crystals with direct gaps over 1.2 eV, it missed the refractive index measured below the gap by 3% on average."}, "notes": ["In a magnet one shift for all transitions is crude, and those within an ion's own shell, which colour many such crystals, are missing. If p, d or f levels of Pb form a band edge, spin–orbit coupling mixes them, which can brighten a weak or forbidden transition, though not one that parity forbids.", "Spin–orbit coupling, which is left out, narrows the band gap by an estimated 0.08 eV, and may move the onsets by as much.", "The onsets share the error of HSE06's gap. In our tests on 44 magnetic insulators of 3d metals, HSE06 missed the measured gap, mostly an edge of absorption, by 0.7 eV on average, and was usually too wide.", "The remaining notes are on the crystal's structure and ground state.", "In our tests on five chlorides and bromides, the gap in r²SCAN with a U was up to 1.5 eV too narrow. We have tested no fluoride, whose gap may be several eV too narrow.", "r²SCAN+U can choose the wrong magnetic order, or give one to a crystal that really has none."], "structure": {"cell": {"a": 5.239, "c": 10.546}, "sites": [["Ag", "2a", 0, 0, 0], ["Pb", "2a", 0, 0, 0.3249], ["Fe", "2a", 0, 0, 0.6629], ["F", "4c", 0.1797, 0.1797, 0.5287], ["F", "4c", 0.1769, 0.1769, 0.8003], ["F", "4c", 0.2371, 0.2371, 0.1659]], "relaxed_in": "r²SCAN+U (U = 2.5 eV on Fe)", "starting_structure": "a calculated one from the Alexandria database"}, "values": {"refractive_index_at_long_wavelengths": 1.67, "electronic_permittivity": 2.78, "refractive_index_at_589_nm": 1.7, "refractive_index_at_589_nm_by_polarisation": {"across c": 1.69, "along c": 1.73}, "birefringence_at_long_wavelengths": 0.034, "birefringence_at_589_nm": 0.036, "abbe_number": 26, "onset_of_direct_absorption_at_1_per_μm_eV": 3.69, "onset_above_band_gap_eV": 0.0, "onset_of_direct_absorption_at_10_per_μm_eV": 3.77, "direct_absorption_at_589_nm_per_μm": 0, "efficiency_of_an_ideal_solar_cell_0.5_μm_thick_by_direct_absorption_percent": 0.6}, "ground_state": {"method": "r²SCAN+U", "program": "dft", "energy_above_hull_meV_per_atom": 42, "magnetic_order": "antiferromagnetic"}, "notes_on_the_results": {"notes": ["Every transition is moved up by 1.43 eV, which makes the least direct gap 3.69 eV, as in HSE06. That is also its band gap.", "The transition across r²SCAN+U's least direct gap is weak: its Kane energy 2|p|²/m is 0.02 eV, as a mean over polarisations (0.00 across c and 0.06 along c). That is summed over the 2 transitions within about 0.03 eV of the lowest. No transition at that point up to 3.0 eV higher has a mean Kane energy of 1 eV. But absorption is strong just above that gap, so the transition across the least direct gap doesn't describe the edge.", "The polarisations' onsets lie close together: their spread, from where one reaches 1 per μm to where all do, is 0.02 eV.", "Up to 11 eV, the mean ε₂, smoothed by 0.1 eV, has 5 peaks, of which the lowest in energy and the most prominent are 0.66 at 3.8 eV, 1.3 at 4.8 eV, 2.8 at 7.2 eV and 3.6 at 9.1 eV."]}, "run_times": {"this_property": ["HSE06 single point with band energies (36 atoms, 16 k-points, bands at 3 k-points, spin-polarised): 2.1 min on 32 vCPUs (Intel Xeon).", "r²SCAN+U single point with independent-particle optics (36 atoms, 64 k-points, 320 bands, k·p interpolation between the k-points, spin-polarised): 2.9 min on 16 vCPUs (Intel Xeon).", "r²SCAN+U single point with independent-particle optics (36 atoms, 64 k-points, 1 k-point for the optics, 73 empty bands, spin-polarised): 87 s on 16 vCPUs (Intel Xeon).", "Together these used 2.3 vCPU-hours."]}}